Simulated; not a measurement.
{"material": "amorphous Zr₇₇Mo₂₃", "family": "amorphous metals", "design": {"base": "Zr", "second": "Mo", "second_percent": 23, "third": null, "third_percent": 0, "fourth": null, "fourth_percent": 0}, "nominal_atomic_percent": {"Mo": 23.0, "Zr": 77.0}, "method": "One cell of this glass, which learned potentials quenched from the melt and DFT then relaxed. One cell's values scatter about the glass's. So fast a quench leaves more disorder than a real glass has, and the composition may really crystallise or unmix. VASP then calculated the cells in r²SCAN at one k-point, without spin. A cell counts as relaxed if no force is over 0.15 eV/Å. For the moduli, our DFT code relaxed the atoms of this cell further, to a tolerance of 0.01 eV/Å, in r²SCAN at one k-point, at VASP's volume and with spin treated as in VASP. Atoms moved by up to 0.18 Å, so the moduli are of a slightly different structure from the other values'. Our DFT code then relaxed the atoms again under each of six strains, at ±1%. A cell gives no moduli if an atom then moves by over 0.15 Å. One k-point is coarse for a metal, so a finer mesh could move the moduli either way. The moduli are Voigt's averages, an upper bound. Neighbours are counted within the mean of their solid-angle shells, and their means are over the atoms. The mean bond length averages each kind of bond's median. The formation energy is from the elements' crystals and molecules, whose runs had their own cutoff and k-meshes, with no correction.", "check_against_measurements": {"summary": "Against measurements on amorphous metals, this method's mean error, and its root-mean-square error in a change, were: density 3% high and 9% (31 cases); Young's modulus 9% low and 17% (58 cases, and 2 with no value). Over amorphous materials of all sorts, they were 1% high and 2% for 50 bond lengths, and 1% high and 13% for 53 coordination numbers. No formation energy or thermal conductivity was compared. Magnetisations were compared almost only for alloys rich in Fe, Co and Ni. The spins start parallel, so a dilute alloy can keep a moment here and really be no ferromagnet, as Co₄₅Y₅₅ did, with 0.12 T. Moduli for which DFT relaxed the atoms under strain, as here, weren't compared with measurements. In those that were, a learned potential proposed how the atoms shift, which relaxes them less fully, and so gives stiffer values. So this record's method is probably further below measured moduli, on average, than that comparison shows.", "properties": {"density": {"bar": "missed, with an error in a change of 9%, against a bar of 5.5% and 80% for predicting no change", "least_change_taken_as_resolved": "10%"}, "Young's modulus": {"bar": "unchecked", "least_change_taken_as_resolved": "22%"}}}, "atoms_in_the_cell": {"Mo": 23, "Zr": 77}, "density_g_per_cm3": 7.151, "youngs_modulus_gpa": 52.014, "mean_coordination": 12.58, "mean_bond_length_angstrom": 3.125, "formation_energy_ev_per_atom": 0.129, "bulk_modulus_gpa": 105.216, "shear_modulus_gpa": 18.346, "failures": [], "structure_from_the_learned_potential": {"cubic_cell_side_angstrom": 12.906, "positions_angstrom": {"Mo": [[12.424, 1.758, 2.781], [8.348, 5.957, 12.326], [1.399, 5.829, 4.135], [3.909, 3.743, 12.374], [7.978, 1.056, 1.924], [6.289, 9.874, 3.769], [0.864, 1.504, 5.683], [4.867, 7.22, 8.595], [5.802, 8.594, 5.994], [2.385, 6.454, 8.512], [3.983, 11.683, 8.0], [5.824, 7.729, 11.299], [0.379, 1.11, 10.839], [9.965, 5.999, 10.423], [4.731, 10.705, 1.817], [2.056, 10.283, 1.994], [4.737, 12.324, 10.282], [5.418, 1.56, 7.163], [8.7, 10.23, 7.2], [12.06, 11.556, 10.776], [9.369, 12.632, 7.091], [9.332, 5.347, 8.013], [0.958, 5.304, 12.783]], "Zr": [[6.204, 6.441, 3.867], [0.661, 12.245, 3.735], [12.523, 4.765, 2.388], [0.152, 6.552, 10.822], [4.342, 4.321, 8.41], [6.177, 11.615, 6.154], [12.154, 5.155, 8.285], [1.828, 3.744, 10.26], [8.461, 8.214, 5.313], [7.284, 3.225, 7.925], [5.728, 5.598, 0.568], [11.529, 11.182, 8.045], [9.998, 2.8, 3.052], [3.585, 10.982, 4.479], [3.003, 5.304, 1.917], [0.638, 9.446, 12.078], [3.412, 6.164, 11.15], [10.74, 7.844, 7.351], [4.986, 3.593, 5.196], [3.844, 8.176, 3.406], [10.325, 11.033, 12.618], [5.802, 0.233, 3.446], [11.254, 0.585, 5.306], [11.875, 3.34, 10.624], [1.1, 9.166, 4.495], [3.711, 8.342, 0.316], [0.255, 12.51, 0.445], [3.034, 1.308, 8.546], [1.648, 11.689, 9.754], [8.569, 11.6, 4.406], [8.056, 7.761, 8.955], [11.398, 7.217, 3.993], [10.588, 12.599, 2.406], [12.822, 1.411, 8.213], [5.997, 9.881, 8.732], [10.756, 4.543, 0.024], [0.984, 2.751, 0.426], [10.638, 1.472, 12.888], [7.212, 3.612, 3.144], [1.004, 7.51, 1.705], [3.412, 9.13, 10.16], [8.855, 10.821, 9.836], [6.544, 8.329, 1.487], [1.903, 2.961, 3.671], [3.012, 1.234, 11.766], [5.496, 0.413, 0.237], [10.284, 0.596, 9.863], [12.163, 9.91, 2.111], [0.637, 8.889, 8.659], [7.124, 0.132, 8.715], [1.389, 11.71, 6.668], [7.598, 11.353, 1.463], [10.983, 8.786, 10.334], [3.098, 11.283, 12.496], [3.528, 0.89, 5.452], [1.923, 3.817, 6.774], [8.453, 8.619, 12.044], [0.69, 6.846, 6.342], [9.296, 9.131, 2.523], [3.299, 9.095, 6.965], [7.932, 0.285, 11.814], [8.926, 3.297, 10.525], [10.182, 2.674, 7.403], [7.585, 3.196, 0.214], [12.158, 3.946, 5.287], [2.929, 0.29, 2.11], [11.099, 10.137, 5.21], [8.961, 6.01, 2.229], [7.805, 1.533, 5.451], [6.607, 5.985, 6.845], [11.097, 7.426, 0.37], [3.672, 6.254, 5.862], [6.587, 5.334, 10.314], [4.708, 2.754, 1.897], [5.673, 2.347, 10.537], [6.011, 10.406, 11.869], [9.086, 4.925, 5.293]]}}, "structure_relaxed_by_dft": {"cubic_cell_side_angstrom": 12.894, "positions_angstrom": {"Mo": [[12.365, 1.829, 2.724], [8.317, 5.857, 12.374], [1.435, 5.84, 4.154], [3.868, 3.755, 12.347], [7.93, 1.026, 1.857], [6.307, 9.896, 3.82], [0.943, 1.464, 5.668], [4.822, 7.277, 8.587], [5.798, 8.538, 6.056], [2.37, 6.449, 8.478], [4.097, 11.7, 7.918], [5.805, 7.703, 11.27], [0.319, 0.938, 10.824], [10.016, 6.039, 10.508], [4.704, 10.686, 1.829], [2.054, 10.259, 1.978], [4.715, 12.303, 10.345], [5.397, 1.736, 7.178], [8.68, 10.279, 7.134], [12.028, 11.4, 10.78], [9.346, 12.667, 7.044], [9.293, 5.427, 8.058], [1.052, 5.151, 12.85]], "Zr": [[6.164, 6.455, 3.861], [0.654, 12.196, 3.714], [12.433, 4.746, 2.488], [0.154, 6.538, 10.901], [4.328, 4.342, 8.379], [6.176, 11.7, 6.082], [12.065, 5.125, 8.332], [1.871, 3.701, 10.229], [8.423, 8.172, 5.316], [7.362, 3.122, 8.09], [5.723, 5.577, 0.554], [11.522, 11.204, 8.063], [9.957, 2.682, 3.29], [3.588, 11.064, 4.506], [3.192, 5.376, 2.161], [0.708, 9.384, 11.985], [3.351, 6.188, 11.119], [10.699, 7.883, 7.279], [4.904, 3.671, 5.072], [3.9, 8.245, 3.401], [10.202, 11.051, 12.615], [5.786, 0.227, 3.405], [11.314, 0.557, 5.324], [11.977, 3.247, 10.747], [1.124, 9.123, 4.486], [3.736, 8.335, 0.312], [0.191, 12.483, 0.419], [3.039, 1.237, 8.519], [1.595, 11.568, 9.655], [8.597, 11.721, 4.416], [7.951, 7.778, 8.863], [11.363, 7.236, 3.908], [10.585, 12.542, 2.389], [12.803, 1.471, 8.208], [5.961, 9.915, 8.735], [10.938, 4.648, 0.022], [1.026, 2.674, 0.488], [10.63, 1.565, 0.046], [7.254, 3.723, 3.026], [1.06, 7.453, 1.573], [3.37, 9.136, 10.132], [8.818, 10.765, 9.828], [6.594, 8.312, 1.508], [1.896, 3.006, 3.636], [2.979, 1.2, 11.723], [5.486, 0.392, 0.237], [10.257, 0.589, 9.896], [12.188, 9.913, 1.988], [0.582, 8.787, 8.625], [7.06, 0.069, 8.66], [1.369, 11.676, 6.681], [7.56, 11.311, 1.482], [10.954, 8.757, 10.28], [3.007, 11.32, 12.476], [3.569, 0.963, 5.388], [2.0, 3.738, 6.762], [8.422, 8.546, 12.009], [0.649, 6.77, 6.312], [9.312, 9.138, 2.558], [3.277, 9.14, 6.954], [7.871, 0.226, 11.717], [9.084, 3.413, 10.481], [10.155, 2.692, 7.364], [7.587, 3.192, 0.125], [12.179, 3.892, 5.368], [2.88, 0.32, 2.099], [11.114, 10.124, 5.156], [8.952, 6.039, 2.283], [7.675, 1.677, 5.423], [6.61, 5.815, 6.799], [11.04, 7.462, 0.455], [3.66, 6.296, 5.838], [6.581, 5.315, 10.328], [4.742, 2.749, 1.851], [5.598, 2.344, 10.528], [5.959, 10.365, 11.907], [9.16, 4.937, 5.29]]}}, "run_times": ["tight r²SCAN relaxation in our DFT code, 6 runs (100 atoms): 48 to 342 s each on 16 vCPUs (AMD EPYC, Intel Xeon).", "r²SCAN relaxations in our DFT code at a strain of each sign, 23 runs (100 atoms): 79 to 360 s each on 16 vCPUs (AMD EPYC, Intel Xeon)."]}